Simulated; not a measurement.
{"formula": "C8H8I2NO2Rh", "space_group": "P-1", "property": "Bader charges", "method": {"name": "r²SCAN+rVV10, with Bader's analysis of the density", "program": "our DFT code", "known_error": "In our tests on over 100 crystals, our DFT code's and VASP's mean charges of an element differed by 0.01 e in the median, and by about 0.3 e at most, in perchlorates, where our DFT code's match a calculation with all the electrons."}, "notes": ["Sites are numbered by element in the order of the structure's list, and are given only where an element's atoms differ by 0.05 e or more.", "A Bader charge is not an oxidation state: in a salt it's usually smaller, and in an alloy it also counts how the atoms share the space.", "Our own script averages the atoms' charges, and gives any maximum of the density on a bond between two like atoms of a non-metal or metalloid to those atoms.", "The values leave out spin–orbit coupling.", "The remaining notes are on the crystal's structure and ground state.", "In a crystal of molecules, the gap in r²SCAN+rVV10 was typically 35 to 45% narrower than by G₀W₀ in our tests."], "structure": {"cell": {"a": 6.952, "b": 7.415, "c": 12.653, "alpha": 78.27, "beta": 86.53, "gamma": 75.87}, "sites": [["N", "2i", 0.2454, 0.3615, 0.2917], ["H", "2i", 0.0419, 0.6189, 0.2398], ["H", "2i", 0.1773, 0.6062, 0.3575], ["H", "2i", 0.2204, 0.3227, 0.4581], ["H", "2i", 0.2977, 0.627, 0.2278], ["H", "2i", 0.2705, 0.3845, 0.1258], ["H", "2i", 0.3216, 0.9689, 0.4825], ["H", "2i", 0.3792, 0.0356, 0.1371], ["H", "2i", 0.4156, 0.8229, 0.3204], ["Rh", "2i", 0.2222, 0.6972, 0.7932], ["C", "2i", 0.165, 0.9388, 0.7131], ["C", "2i", 0.1864, 0.5683, 0.2785], ["C", "2i", 0.1889, 0.7738, 0.9244], ["C", "2i", 0.2569, 0.2508, 0.3907], ["C", "2i", 0.2856, 0.2859, 0.2024], ["C", "2i", 0.3145, 0.0563, 0.4025], ["C", "2i", 0.3451, 0.0921, 0.2103], ["C", "2i", 0.3624, 0.9753, 0.3117], ["O", "2i", 0.131, 0.0881, 0.6601], ["O", "2i", 0.1704, 0.8225, 0.0054], ["I", "2i", 0.2818, 0.5865, 0.6019], ["I", "2i", 0.3052, 0.3376, 0.9009]], "relaxed_in": "r²SCAN+rVV10", "starting_structure": "a measured one from the Crystallography Open Database"}, "values": {"mean_charges_e": {"N": -1.36, "H": 0.11, "Rh": 0.42, "C": 0.42, "O": -1.2, "I": -0.45}, "charges_of_unlike_sites_e": {"H1": 0.1, "H2": 0.08, "H3": 0.14, "H4": 0.08, "H5": 0.15, "H6": 0.11, "H7": 0.11, "H8": 0.11, "C1": 1.05, "C2": 0.27, "C3": 1.07, "C4": 0.47, "C5": 0.46, "C6": 0.02, "C7": 0.03, "C8": -0.01}, "mean_basin_volumes_Å3": {"N": 10.4, "H": 6.2, "Rh": 20.5, "C": 10.6, "O": 21.1, "I": 49.3}}, "ground_state": {"method": "r²SCAN+rVV10", "program": "our DFT code", "energy_above_hull_meV_per_atom": 216, "magnetic_order": "none"}, "run_times": {"this_property": ["Our DFT code, r²SCAN+rVV10 single point with Bader charges (44 atoms, 80 k-points): 46 s on 16 vCPUs (Intel Xeon)."]}}